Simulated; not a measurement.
{"formula": "K2Li3FeO4", "space_group": "P2_1/c", "property": "infrared spectrum", "method": {"name": "r²SCAN+U (U = 2.5 eV on Fe), from the harmonic vibrations at Γ and the Born charges, with those charges from Berry phases, and with the electronic permittivity in HSE06", "program": "dft", "known_error": "In our tests of r²SCAN on 200 measured infrared and Raman lines of 41 crystals, half of the frequencies were within 1.6% and nine in ten within 7%, soft ones worst, but no intensity was compared with a measurement; none of those tests was on a magnet."}, "notes": ["In our tests HSE06's electronic permittivity was 5% below the measured one in MnO, and 7 to 25% below PBEsol+U's in four oxides.", "By symmetry, the optical modes are 30Ag + 30Bg, seen in Raman spectra alone; and 29Au + 28Bu, seen in infrared spectra alone.", "Only a few kinds of bond are examined in naming a mode's motion, so it may also stretch others.", "The lines are at their harmonic, transverse frequencies. Stability away from Γ wasn't calculated. Intensities are areas, averaged over directions and for a mole of the formula as it's written. A relative one has the largest as 100, and is null where symmetry forbids the line. Brackets give the direction of the field that is absorbed. Only the main shares of the kinetic energy are given.", "The remaining notes are on the crystal's structure and ground state.", "In our tests on oxides, the gap in r²SCAN with a U missed measured ones by 0.5 eV on average, and was about as often too wide as too narrow.", "r²SCAN+U can choose the wrong magnetic order, or give one to a crystal that really has none."], "caution": "Some of these results are doubtful; see the notes after them.", "structure": {"cell": {"a": 5.546, "b": 8.745, "c": 10.975, "beta": 111.3}, "sites": [["K", "4e", 0.2019, 0.007, 0.3605], ["K", "4e", 0.2182, 0.2257, 0.6081], ["Li", "4e", 0.1194, 0.7386, 0.7007], ["Li", "4e", 0.1256, 0.0079, 0.9286], ["Li", "4e", 0.404, 0.5349, 0.2967], ["Fe", "4e", 0.4001, 0.712, 0.563], ["O", "4e", 0.2426, 0.549, 0.6225], ["O", "4e", 0.2418, 0.1763, 0.8553], ["O", "4e", 0.265, 0.6895, 0.3791], ["O", "4e", 0.2803, 0.6063, 0.1154]], "relaxed_in": "r²SCAN+U (U = 2.5 eV on Fe)", "starting_structure": "a calculated one from the Materials Project"}, "values": {"infrared_active_lines": 57, "strongest_line_cm-1": 530, "its_intensity_km_per_mol": 621, "total_intensity_km_per_mol": 4429, "highest_polar_longitudinal_frequency_cm-1": 705, "lines": [{"frequency_cm-1": 79, "symmetry": "Au (∥ b)", "relative_intensity": 0, "raman_active": false, "kinetic_energy": "K 67%, Fe 16%"}, {"frequency_cm-1": 81, "symmetry": "Ag", "relative_intensity": null, "raman_active": true, "kinetic_energy": "K 91%"}, {"frequency_cm-1": 87, "symmetry": "Bg", "relative_intensity": null, "raman_active": true, "kinetic_energy": "K 94%"}, {"frequency_cm-1": 88, "symmetry": "Bu (⊥ b)", "relative_intensity": 2, "raman_active": false, "kinetic_energy": "K 49%, Fe 23%, O 23%"}, {"frequency_cm-1": 95, "symmetry": "Ag", "relative_intensity": null, "raman_active": true, "kinetic_energy": "K 55%, O 23%, Fe 19%"}, {"frequency_cm-1": 103, "symmetry": "Ag", "relative_intensity": null, "raman_active": true, "kinetic_energy": "K 40%, Fe 31%, O 23%"}, {"frequency_cm-1": 105, "symmetry": "Bu (⊥ b)", "relative_intensity": 3, "raman_active": false, "kinetic_energy": "K 89%"}, {"frequency_cm-1": 108, "symmetry": "Au (∥ b)", "relative_intensity": 0, "raman_active": false, "kinetic_energy": "K 74%"}, {"frequency_cm-1": 108, "symmetry": "Bg", "relative_intensity": null, "raman_active": true, "kinetic_energy": "K 75%"}, {"frequency_cm-1": 110, "symmetry": "Au (∥ b)", "relative_intensity": 0, "raman_active": false, "kinetic_energy": "K 92%"}, {"frequency_cm-1": 111, "symmetry": "Ag", "relative_intensity": null, "raman_active": true, "kinetic_energy": "K 88%"}, {"frequency_cm-1": 114, "symmetry": "Bu (⊥ b)", "relative_intensity": 10, "raman_active": false, "kinetic_energy": "K 49%, O 27%, Fe 17%"}, {"frequency_cm-1": 118, "symmetry": "Au (∥ b)", "relative_intensity": 10, "raman_active": false, "kinetic_energy": "K 74%"}, {"frequency_cm-1": 122, "symmetry": "Ag", "relative_intensity": null, "raman_active": true, "kinetic_energy": "K 68%"}, {"frequency_cm-1": 123, "symmetry": "Bu (⊥ b)", "relative_intensity": 10, "raman_active": false, "kinetic_energy": "K 78%"}, {"frequency_cm-1": 128, "symmetry": "Bg", "relative_intensity": null, "raman_active": true, "kinetic_energy": "K 54%, Fe 25%, O 18%"}, {"frequency_cm-1": 132, "symmetry": "Bg", "relative_intensity": null, "raman_active": true, "kinetic_energy": "K 71%"}, {"frequency_cm-1": 134, "symmetry": "Bg", "relative_intensity": null, "raman_active": true, "kinetic_energy": "K 75%"}, {"frequency_cm-1": 142, "symmetry": "Ag", "relative_intensity": null, "raman_active": true, "kinetic_energy": "K 74%"}, {"frequency_cm-1": 143, "symmetry": "Au (∥ b)", "relative_intensity": 1, "raman_active": false, "kinetic_energy": "K 79%"}, {"frequency_cm-1": 150, "symmetry": "Bu (⊥ b)", "relative_intensity": 8, "raman_active": false, "kinetic_energy": "K 69%, Fe 15%"}, {"frequency_cm-1": 152, "symmetry": "Bg", "relative_intensity": null, "raman_active": true, "kinetic_energy": "K 91%"}, {"frequency_cm-1": 152, "symmetry": "Au (∥ b)", "relative_intensity": 0, "raman_active": false, "kinetic_energy": "K 56%, O 20%, Fe 20%"}, {"frequency_cm-1": 153, "symmetry": "Ag", "relative_intensity": null, "raman_active": true, "kinetic_energy": "K 52%, Fe 24%, O 20%"}, {"frequency_cm-1": 158, "symmetry": "Ag", "relative_intensity": null, "raman_active": true, "kinetic_energy": "O 45%, Fe 30%, K 19%"}, {"frequency_cm-1": 162, "symmetry": "Bg", "relative_intensity": null, "raman_active": true, "kinetic_energy": "O 42%, Fe 38%, K 17%"}, {"frequency_cm-1": 167, "symmetry": "Bu (⊥ b)", "relative_intensity": 7, "raman_active": false, "kinetic_energy": "K 76%, O 16%"}, {"frequency_cm-1": 171, "symmetry": "Au (∥ b)", "relative_intensity": 12, "raman_active": false, "kinetic_energy": "K 73%"}, {"frequency_cm-1": 172, "symmetry": "Bg", "relative_intensity": null, "raman_active": true, "kinetic_energy": "Fe 41%, O 35%, K 22%", "motion": "shifts FeO₄ groups"}, {"frequency_cm-1": 174, "symmetry": "Ag", "relative_intensity": null, "raman_active": true, "kinetic_energy": "K 57%, O 26%"}, {"frequency_cm-1": 176, "symmetry": "Au (∥ b)", "relative_intensity": 0, "raman_active": false, "kinetic_energy": "Fe 45%, O 36%", "motion": "shifts FeO₄ groups"}, {"frequency_cm-1": 180, "symmetry": "Bg", "relative_intensity": null, "raman_active": true, "kinetic_energy": "K 70%, O 16%"}, {"frequency_cm-1": 184, "symmetry": "Bu (⊥ b)", "relative_intensity": 0, "raman_active": false, "kinetic_energy": "K 80%"}, {"frequency_cm-1": 194, "symmetry": "Bu (⊥ b)", "relative_intensity": 3, "raman_active": false, "kinetic_energy": "O 74%, K 22%", "motion": "turns FeO₄ groups"}, {"frequency_cm-1": 196, "symmetry": "Ag", "relative_intensity": null, "raman_active": true, "kinetic_energy": "O 71%, K 17%", "motion": "turns FeO₄ groups"}, {"frequency_cm-1": 198, "symmetry": "Au (∥ b)", "relative_intensity": 6, "raman_active": false, "kinetic_energy": "O 70%, Li 17%"}, {"frequency_cm-1": 207, "symmetry": "Ag", "relative_intensity": null, "raman_active": true, "kinetic_energy": "O 65%"}, {"frequency_cm-1": 208, "symmetry": "Bg", "relative_intensity": null, "raman_active": true, "kinetic_energy": "O 54%, Fe 35%"}, {"frequency_cm-1": 210, "symmetry": "Au (∥ b)", "relative_intensity": 0, "raman_active": false, "kinetic_energy": "O 89%", "motion": "turns FeO₄ groups"}, {"frequency_cm-1": 220, "symmetry": "Bu (⊥ b)", "relative_intensity": 4, "raman_active": false, "kinetic_energy": "O 91%", "motion": "turns FeO₄ groups"}, {"frequency_cm-1": 232, "symmetry": "Ag", "relative_intensity": null, "raman_active": true, "kinetic_energy": "O 87%", "motion": "turns FeO₄ groups"}, {"frequency_cm-1": 234, "symmetry": "Bg", "relative_intensity": null, "raman_active": true, "kinetic_energy": "O 76%"}, {"frequency_cm-1": 240, "symmetry": "Bu (⊥ b)", "relative_intensity": 2, "raman_active": false, "kinetic_energy": "O 88%", "motion": "turns FeO₄ groups"}, {"frequency_cm-1": 242, "symmetry": "Au (∥ b)", "relative_intensity": 0, "raman_active": false, "kinetic_energy": "O 66%, Fe 23%"}, {"frequency_cm-1": 254, "symmetry": "Bg", "relative_intensity": null, "raman_active": true, "kinetic_energy": "O 80%", "motion": "turns FeO₄ groups"}, {"frequency_cm-1": 255, "symmetry": "Ag", "relative_intensity": null, "raman_active": true, "kinetic_energy": "O 64%, Fe 18%, Li 16%", "motion": "bends FeO₄ groups"}, {"frequency_cm-1": 259, "symmetry": "Au (∥ b)", "relative_intensity": 10, "raman_active": false, "kinetic_energy": "O 65%, Li 18%"}, {"frequency_cm-1": 264, "symmetry": "Bg", "relative_intensity": null, "raman_active": true, "kinetic_energy": "O 71%, Fe 18%", "motion": "bends FeO₄ groups"}, {"frequency_cm-1": 273, "symmetry": "Bu (⊥ b)", "relative_intensity": 6, "raman_active": false, "kinetic_energy": "O 59%, Li 30%", "motion": "bends FeO₄ groups"}, {"frequency_cm-1": 278, "symmetry": "Bu (⊥ b)", "relative_intensity": 15, "raman_active": false, "kinetic_energy": "O 51%, Fe 33%", "motion": "bends FeO₄ groups"}, {"frequency_cm-1": 287, "symmetry": "Au (∥ b)", "relative_intensity": 14, "raman_active": false, "kinetic_energy": "O 84%"}, {"frequency_cm-1": 289, "symmetry": "Bg", "relative_intensity": null, "raman_active": true, "kinetic_energy": "O 76%, Li 18%", "motion": "bends FeO₄ groups"}, {"frequency_cm-1": 291, "symmetry": "Ag", "relative_intensity": null, "raman_active": true, "kinetic_energy": "O 73%, Li 20%", "motion": "bends FeO₄ groups"}, {"frequency_cm-1": 302, "symmetry": "Bg", "relative_intensity": null, "raman_active": true, "kinetic_energy": "O 67%, Li 24%"}, {"frequency_cm-1": 304, "symmetry": "Au (∥ b)", "relative_intensity": 0, "raman_active": false, "kinetic_energy": "O 56%, Li 21%, Fe 21%", "motion": "bends FeO₄ groups"}, {"frequency_cm-1": 305, "symmetry": "Bu (⊥ b)", "relative_intensity": 9, "raman_active": false, "kinetic_energy": "O 63%, Fe 18%, Li 18%", "motion": "bends FeO₄ groups"}, {"frequency_cm-1": 316, "symmetry": "Au (∥ b)", "relative_intensity": 0, "raman_active": false, "kinetic_energy": "O 79%, Li 16%", "motion": "bends FeO₄ groups"}, {"frequency_cm-1": 320, "symmetry": "Bg", "relative_intensity": null, "raman_active": true, "kinetic_energy": "O 66%, Li 30%", "motion": "bends FeO₄ groups"}, {"frequency_cm-1": 324, "symmetry": "Ag", "relative_intensity": null, "raman_active": true, "kinetic_energy": "O 74%, Li 18%", "motion": "bends FeO₄ groups"}, {"frequency_cm-1": 328, "symmetry": "Bu (⊥ b)", "relative_intensity": 2, "raman_active": false, "kinetic_energy": "O 46%, Fe 28%, Li 25%", "motion": "bends FeO₄ groups"}, {"frequency_cm-1": 331, "symmetry": "Ag", "relative_intensity": null, "raman_active": true, "kinetic_energy": "O 53%, Li 38%"}, {"frequency_cm-1": 342, "symmetry": "Bu (⊥ b)", "relative_intensity": 17, "raman_active": false, "kinetic_energy": "Li 61%, O 37%"}, {"frequency_cm-1": 345, "symmetry": "Au (∥ b)", "relative_intensity": 2, "raman_active": false, "kinetic_energy": "Li 56%, O 30%"}, {"frequency_cm-1": 350, "symmetry": "Bg", "relative_intensity": null, "raman_active": true, "kinetic_energy": "Li 63%, O 34%"}, {"frequency_cm-1": 355, "symmetry": "Bu (⊥ b)", "relative_intensity": 3, "raman_active": false, "kinetic_energy": "O 76%, Li 22%", "motion": "bends FeO₄ groups"}, {"frequency_cm-1": 358, "symmetry": "Au (∥ b)", "relative_intensity": 6, "raman_active": false, "kinetic_energy": "O 70%, Li 26%"}, {"frequency_cm-1": 364, "symmetry": "Ag", "relative_intensity": null, "raman_active": true, "kinetic_energy": "Li 71%, O 24%"}, {"frequency_cm-1": 367, "symmetry": "Ag", "relative_intensity": null, "raman_active": true, "kinetic_energy": "O 54%, Li 39%"}, {"frequency_cm-1": 375, "symmetry": "Bg", "relative_intensity": null, "raman_active": true, "kinetic_energy": "Li 62%, O 35%"}, {"frequency_cm-1": 386, "symmetry": "Bg", "relative_intensity": null, "raman_active": true, "kinetic_energy": "O 48%, Li 45%"}, {"frequency_cm-1": 394, "symmetry": "Bu (⊥ b)", "relative_intensity": 9, "raman_active": false, "kinetic_energy": "Li 69%, O 27%"}, {"frequency_cm-1": 395, "symmetry": "Au (∥ b)", "relative_intensity": 12, "raman_active": false, "kinetic_energy": "Li 84%"}, {"frequency_cm-1": 397, "symmetry": "Ag", "relative_intensity": null, "raman_active": true, "kinetic_energy": "O 46%, Li 43%"}, {"frequency_cm-1": 405, "symmetry": "Au (∥ b)", "relative_intensity": 2, "raman_active": false, "kinetic_energy": "Li 69%, O 29%"}, {"frequency_cm-1": 413, "symmetry": "Ag", "relative_intensity": null, "raman_active": true, "kinetic_energy": "Li 66%, O 27%"}, {"frequency_cm-1": 423, "symmetry": "Bg", "relative_intensity": null, "raman_active": true, "kinetic_energy": "Li 81%, O 16%"}, {"frequency_cm-1": 428, "symmetry": "Bu (⊥ b)", "relative_intensity": 4, "raman_active": false, "kinetic_energy": "Li 55%, O 39%"}, {"frequency_cm-1": 438, "symmetry": "Bg", "relative_intensity": null, "raman_active": true, "kinetic_energy": "Li 55%, O 44%"}, {"frequency_cm-1": 441, "symmetry": "Ag", "relative_intensity": null, "raman_active": true, "kinetic_energy": "Li 84%"}, {"frequency_cm-1": 446, "symmetry": "Bu (⊥ b)", "relative_intensity": 0, "raman_active": false, "kinetic_energy": "Li 88%"}, {"frequency_cm-1": 450, "symmetry": "Bu (⊥ b)", "relative_intensity": 41, "raman_active": false, "kinetic_energy": "Li 83%, O 15%"}, {"frequency_cm-1": 454, "symmetry": "Au (∥ b)", "relative_intensity": 15, "raman_active": false, "kinetic_energy": "Li 78%, O 20%"}, {"frequency_cm-1": 455, "symmetry": "Au (∥ b)", "relative_intensity": 1, "raman_active": false, "kinetic_energy": "Li 87%"}, {"frequency_cm-1": 457, "symmetry": "Ag", "relative_intensity": null, "raman_active": true, "kinetic_energy": "Li 79%, O 19%"}, {"frequency_cm-1": 465, "symmetry": "Bg", "relative_intensity": null, "raman_active": true, "kinetic_energy": "Li 85%"}, {"frequency_cm-1": 471, "symmetry": "Ag", "relative_intensity": null, "raman_active": true, "kinetic_energy": "Li 90%"}, {"frequency_cm-1": 484, "symmetry": "Au (∥ b)", "relative_intensity": 1, "raman_active": false, "kinetic_energy": "Li 70%, O 28%"}, {"frequency_cm-1": 487, "symmetry": "Bg", "relative_intensity": null, "raman_active": true, "kinetic_energy": "Li 74%, O 24%"}, {"frequency_cm-1": 487, "symmetry": "Bu (⊥ b)", "relative_intensity": 86, "raman_active": false, "kinetic_energy": "Li 88%"}, {"frequency_cm-1": 498, "symmetry": "Bu (⊥ b)", "relative_intensity": 40, "raman_active": false, "kinetic_energy": "Li 84%"}, {"frequency_cm-1": 499, "symmetry": "Au (∥ b)", "relative_intensity": 8, "raman_active": false, "kinetic_energy": "Li 82%"}, {"frequency_cm-1": 502, "symmetry": "Ag", "relative_intensity": null, "raman_active": true, "kinetic_energy": "Li 58%, O 39%"}, {"frequency_cm-1": 507, "symmetry": "Au (∥ b)", "relative_intensity": 7, "raman_active": false, "kinetic_energy": "Li 84%, O 15%"}, {"frequency_cm-1": 521, "symmetry": "Bg", "relative_intensity": null, "raman_active": true, "kinetic_energy": "Li 94%"}, {"frequency_cm-1": 527, "symmetry": "Bu (⊥ b)", "relative_intensity": 22, "raman_active": false, "kinetic_energy": "Li 71%, O 24%"}, {"frequency_cm-1": 530, "symmetry": "Au (∥ b)", "relative_intensity": 100, "raman_active": false, "kinetic_energy": "O 48%, Li 47%"}, {"frequency_cm-1": 532, "symmetry": "Ag", "relative_intensity": null, "raman_active": true, "kinetic_energy": "Li 77%, O 21%"}, {"frequency_cm-1": 532, "symmetry": "Bu (⊥ b)", "relative_intensity": 24, "raman_active": false, "kinetic_energy": "Li 67%, O 25%"}, {"frequency_cm-1": 533, "symmetry": "Bg", "relative_intensity": null, "raman_active": true, "kinetic_energy": "Li 63%, O 33%"}, {"frequency_cm-1": 546, "symmetry": "Bg", "relative_intensity": null, "raman_active": true, "kinetic_energy": "Li 52%, O 43%"}, {"frequency_cm-1": 554, "symmetry": "Ag", "relative_intensity": null, "raman_active": true, "kinetic_energy": "Li 60%, O 32%"}, {"frequency_cm-1": 566, "symmetry": "Au (∥ b)", "relative_intensity": 0, "raman_active": false, "kinetic_energy": "O 65%, Li 18%, Fe 17%", "motion": "stretches Fe–O antisymmetrically"}, {"frequency_cm-1": 567, "symmetry": "Bu (⊥ b)", "relative_intensity": 63, "raman_active": false, "kinetic_energy": "O 63%, Fe 20%, Li 17%", "motion": "stretches Fe–O antisymmetrically"}, {"frequency_cm-1": 570, "symmetry": "Ag", "relative_intensity": null, "raman_active": true, "kinetic_energy": "O 59%, Fe 20%, Li 20%", "motion": "stretches Fe–O antisymmetrically"}, {"frequency_cm-1": 580, "symmetry": "Au (∥ b)", "relative_intensity": 17, "raman_active": false, "kinetic_energy": "O 51%, Li 31%, Fe 18%", "motion": "stretches Fe–O antisymmetrically"}, {"frequency_cm-1": 581, "symmetry": "Ag", "relative_intensity": null, "raman_active": true, "kinetic_energy": "O 51%, Li 29%, Fe 20%", "motion": "stretches Fe–O antisymmetrically"}, {"frequency_cm-1": 596, "symmetry": "Bg", "relative_intensity": null, "raman_active": true, "kinetic_energy": "Li 48%, O 37%"}, {"frequency_cm-1": 598, "symmetry": "Bu (⊥ b)", "relative_intensity": 36, "raman_active": false, "kinetic_energy": "O 68%, Li 21%", "motion": "stretches Fe–O antisymmetrically"}, {"frequency_cm-1": 604, "symmetry": "Ag", "relative_intensity": null, "raman_active": true, "kinetic_energy": "O 53%, Li 35%", "motion": "stretches Fe–O antisymmetrically"}, {"frequency_cm-1": 616, "symmetry": "Bg", "relative_intensity": null, "raman_active": true, "kinetic_energy": "O 69%, Fe 20%", "motion": "stretches Fe–O antisymmetrically"}, {"frequency_cm-1": 616, "symmetry": "Bu (⊥ b)", "relative_intensity": 52, "raman_active": false, "kinetic_energy": "O 73%, Fe 17%", "motion": "stretches Fe–O antisymmetrically"}, {"frequency_cm-1": 626, "symmetry": "Bg", "relative_intensity": null, "raman_active": true, "kinetic_energy": "O 71%, Fe 15%", "motion": "stretches Fe–O antisymmetrically"}, {"frequency_cm-1": 651, "symmetry": "Ag", "relative_intensity": null, "raman_active": true, "kinetic_energy": "O 99%", "motion": "stretches Fe–O symmetrically"}, {"frequency_cm-1": 661, "symmetry": "Au (∥ b)", "relative_intensity": 0, "raman_active": false, "kinetic_energy": "O 78%, Fe 17%", "motion": "stretches Fe–O antisymmetrically"}, {"frequency_cm-1": 673, "symmetry": "Bu (⊥ b)", "relative_intensity": 0, "raman_active": false, "kinetic_energy": "O 79%, Li 20%", "motion": "stretches Fe–O symmetrically"}, {"frequency_cm-1": 679, "symmetry": "Au (∥ b)", "relative_intensity": 7, "raman_active": false, "kinetic_energy": "O 74%, Li 24%", "motion": "stretches Fe–O"}, {"frequency_cm-1": 682, "symmetry": "Bg", "relative_intensity": null, "raman_active": true, "kinetic_energy": "O 81%, Li 18%", "motion": "stretches Fe–O symmetrically"}]}, "ground_state": {"method": "r²SCAN+U", "program": "dft", "energy_above_hull_meV_per_atom": 0, "magnetic_order": "antiferromagnetic"}, "notes_on_the_results": {"notes": ["The second strongest line, at 487 cm⁻¹, is 86% as strong as the strongest, so a small error could make them change places.", "The Born charges, as means over directions and each element's atoms, are 1.17 for K, 0.97 for Li, 2.20 for Fe and −1.86 for O. A line's dipole needn't follow from the mean Born charges, since their principal values run from 0.66 to 1.19 for Li and from −2.63 to −1.44 for O."]}, "run_times": {"this_property": ["r²SCAN+U finite-difference Γ-point phonons with their ground state (40 atoms, 24 k-points, spin-polarised): 21 min on 16 vCPUs (AMD EPYC).", "r²SCAN+U single point with Berry-phase polarisation, 61 runs (40 atoms, 36 k-points, spin-polarised): 17 to 83 s each on 16 vCPUs, summing to 30 min.", "HSE06 single point (40 atoms, 6 k-points, spin-polarised): 36 s on 16 vCPUs (AMD EPYC).", "HSE06 DFPT permittivity and Born charges with their ground state (40 atoms, 6 k-points, further k-points of its own for the field's response, spin-polarised): 7.3 min on 32 vCPUs (Intel Xeon).", "Together these used 18 vCPU-hours."]}}